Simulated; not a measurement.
{"formula": "KLiCu2Se2", "space_group": "P-3m1", "property": "effective masses", "method": {"name": "r²SCAN without spin–orbit coupling or phonons, as the bare bands' conductivity masses, averaged over each edge's carriers at 300 K", "program": "The DFT code and BoltzTraP2 26.3.1"}, "notes": ["A carrier's mass is the harmonic mean over directions.", "The distance to the next band is the least at one k-point, among the states within 0.1 eV of the edge.", "Spin–orbit coupling splits a degenerate valence top, and can make the holes' density-of-states mass lighter.", "The remaining notes are on the crystal's structure and ground state.", "r²SCAN puts Cu's and Ag's filled d levels too high, so such a compound's gap is typically 0.6 to 1.1 eV too narrow, and can close."], "caution": "Some of these results are doubtful; see the notes after them.", "structure": {"cell": {"a": 4.124, "c": 8.067}, "sites": [["K", "1a", 0, 0, 0], ["Li", "1b", 0, 0, 0.5], ["Cu", "2d", "1/3", "2/3", 0.327], ["Se", "2d", "1/3", "2/3", 0.7093]], "relaxed_in": "r²SCAN", "starting_structure": "a calculated one from the Alexandria database"}, "values": {"electron_mass_mₑ": 0.15, "electron_masses_by_direction_mₑ": {"in the ab plane": 0.12, "along c": 0.36}, "electron_density_of_states_mass_mₑ": 0.16, "effective_density_of_conduction_states_at_300_K_per_cm3": 1.6e+18, "conduction_bottom_at": "Γ", "distance_to_the_next_conduction_band_eV": 0.35, "hole_mass_mₑ": 0.53, "hole_masses_by_direction_mₑ": {"in the ab plane": 0.36, "along c": 7.8}, "hole_density_of_states_mass_mₑ": 1.4, "effective_density_of_valence_states_at_300_K_per_cm3": 4e+19, "valence_top_at": "Γ", "distance_to_the_next_valence_band_eV": 0.0}, "ground_state": {"method": "r²SCAN", "program": "dft", "energy_above_hull_meV_per_atom": 73, "magnetic_order": "none"}, "notes_on_the_results": {"notes": ["Two bands meet at the valence top, to within 5 meV.", "The gap of these bands, 0.80 eV, is well under HSE06's with spin–orbit coupling, 1.47, so a light band's mass is probably too light."], "on_the_method": {"known_error": "These bands' gap is far from HSE06's, which our tests don't cover, and a light band's mass can then be off by a factor of two or more."}}, "run_times": {"this_property": ["r²SCAN single point with band energies, 4 runs (6 atoms, 243 k-points): from 10 s (bands at 64 k-points) to 19 s (bands at 111 k-points) on 4 vCPUs (Intel Xeon), summing to 62 s.", "r²SCAN single point with band energies, 2 runs (6 atoms, 243 k-points, bands at 320 k-points): 8 s each on 16 vCPUs (Intel Xeon).", "BoltzTraP2, band interpolation and Boltzmann transport (6 atoms, 6 bands, 400 irreducible k-points): 40 s on 4 vCPUs (Intel Xeon).", "Together these used 11 vCPU-minutes."]}}